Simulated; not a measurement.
{"formula": "Ba3Al2(PO4)4", "space_group": "P-1", "property": "refractive index and optical absorption", "method": {"name": "r²SCAN by independent particles, moved to HSE06's gap, without excitons, local fields, phonons or spin–orbit coupling", "program": "dft", "known_error": "In our tests on 54 crystals with direct gaps over 1.2 eV, it missed the refractive index measured below the gap by 3% on average, while Abbe numbers were about a quarter too high, and absorption near the edge was often only half the measured."}, "notes": ["The onsets share the error of HSE06's gap. In our tests on 19 crystals other than halides to which it gave over 6 eV, HSE06 missed the measured gap, mostly an edge of absorption, by 0.65 eV on average, and was usually too narrow.", "The remaining notes are on the crystal's structure and ground state.", "The gap in r²SCAN is typically 20 to 30% too narrow, by our tests."], "values": {"refractive_index_at_long_wavelengths": 1.61, "electronic_permittivity": 2.6, "refractive_index_at_589_nm": 1.62, "birefringence_at_long_wavelengths": 0.007, "birefringence_at_589_nm": 0.007, "abbe_number": 77, "onset_of_direct_absorption_at_1_per_μm_eV": 7.79, "onset_above_band_gap_eV": 0.88, "onset_of_direct_absorption_at_10_per_μm_eV": 8.58, "direct_absorption_at_589_nm_per_μm": 0, "efficiency_of_an_ideal_solar_cell_0.5_μm_thick_by_direct_absorption_percent": 0.0}, "structure": {"cell": {"a": 8.916, "b": 9.372, "c": 9.73, "alpha": 108.01, "beta": 93.36, "gamma": 108.02}, "sites": [["Ba", "2i", 0.0093, 0.2561, 0.1026], ["Ba", "2i", 0.3686, 0.6742, 0.6449], ["Ba", "2i", 0.423, 0.1934, 0.9267], ["Al", "2i", 0.195, 0.727, 0.2771], ["Al", "2i", 0.2388, 0.225, 0.5251], ["P", "2i", 0.1496, 0.911, 0.5974], ["P", "2i", 0.1642, 0.4441, 0.8223], ["P", "2i", 0.2777, 0.0355, 0.1917], ["P", "2i", 0.3991, 0.543, 0.2941], ["O", "2i", 0.0182, 0.5701, 0.1874], ["O", "2i", 0.0298, 0.1283, 0.4317], ["O", "2i", 0.1731, 0.0609, 0.0784], ["O", "2i", 0.1914, 0.8636, 0.1912], ["O", "2i", 0.1895, 0.3827, 0.6604], ["O", "2i", 0.1977, 0.3445, 0.9078], ["O", "2i", 0.2008, 0.88, 0.7342], ["O", "2i", 0.2056, 0.8044, 0.4671], ["O", "2i", 0.2521, 0.4755, 0.3577], ["O", "2i", 0.2438, 0.0872, 0.6178], ["O", "2i", 0.2536, 0.6242, 0.8872], ["O", "2i", 0.3032, 0.1549, 0.3477], ["O", "2i", 0.3638, 0.6716, 0.2355], ["O", "2i", 0.4382, 0.4194, 0.1756], ["O", "2i", 0.4419, 0.049, 0.1478], ["O", "2i", 0.4548, 0.3625, 0.58]], "relaxed_in": "r²SCAN", "starting_structure": "a calculated one from the Open Quantum Materials Database"}, "ground_state": {"method": "r²SCAN", "program": "dft", "energy_above_hull_meV_per_atom": 0, "magnetic_order": "none"}, "notes_on_the_results": {"notes": ["Every transition is moved up by 1.13 eV, which makes the least direct gap 6.94 eV, as in HSE06. The band gap in HSE06 is 6.91 eV, and without phonons nothing is absorbed between the two.", "The transition across r²SCAN's least direct gap, at Γ, is weak: its Kane energy 2|p|²/m is 0.03 eV, as a mean over polarisations. That is summed over the 2 transitions within about 0.03 eV of the lowest. The first transition at that point whose mean Kane energy is 1 eV or more lies 1.31 eV higher.", "Direct absorption that is under 1 per μm, but can still matter in a thick piece, begins at the least direct gap of 6.94 eV.", "Some polarisation reaches 1 per μm at 7.73 eV, and at 7.99 eV all of them do, a spread of 0.26 eV. The first polarisation lies at 30° from c and the last at 27° from a, 64° apart. In between, the strongest absorption falls back to 1.4 per μm, at 7.92 eV.", "Up to 14 eV, the mean ε₂, smoothed by 0.1 eV, has a peak of 3.0 at 11.2 eV."]}, "run_times": {"this_property": ["HSE06 single point with band energies (50 atoms, 8 k-points, bands at 4 k-points): 39 s on 32 vCPUs (AMD EPYC).", "r²SCAN single point with independent-particle optics (50 atoms, 36 k-points, 345 bands, k·p interpolation between the k-points): 85 s on 16 vCPUs (AMD EPYC).", "r²SCAN single point with independent-particle optics (50 atoms, 36 k-points, 1 k-point for the optics, 134 empty bands): 56 s on 16 vCPUs (AMD EPYC).", "Together these used 58 vCPU-minutes."]}}